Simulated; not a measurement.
{"formula": "PrRu2Al10", "space_group": "Cmcm", "property": "orbital make-up of the electronic states", "method": {"name": "r²SCAN, with Löwdin's projections of the states", "program": "our DFT code", "known_error": "In our tests on 61 crystals, our DFT code and VASP agreed within 0.05 eV on a centre and 1 point on a share nine times in ten, but another choice of orbitals often changes a share by 10 to 60% of itself, and typically moves a centre by 0.1 eV, or by 0.3 for an early metal's d and 0.7 for a metal's p."}, "notes": ["Our DFT code projects the states on free atoms' orbitals, made orthogonal by Löwdin's method, and our own script averages over energy, so counts and shares are approximate.", "A shell's centre is the mean energy of the middle 80% of its filled states, over all its element's atoms, and its marks are the means around their 10% and 90% points. Its count includes its share of the bonds, so a formally empty shell has one too.", "Energies are from the Fermi level, and states are counted down to −12 eV, or −17 for Pr 5d and Al 3p. A shell may have gaps between its marks, so its centre is a mean and needn't be a level. Weight in a distant band can pull a mark far out, and the centre too.", "Densities of states are of both spins, and are converged to about 5%, except beside narrow peaks and in dips. Those at the Fermi level are averaged over about 0.1 eV, so beside a steep edge they take in its tail.", "The rest of the states lies in shells that aren't named, such as most elements' outer s, or in no orbital, as between the atoms. Most metals' empty p shells aren't projected on, so their neighbours' counts and shares take in part of that weight.", "The d shell of Pr is wide enough to take in part of the neighbours' states, so its weight in the filled states and at the Fermi level can be too high.", "The remaining notes are on the crystal's structure and ground state.", "Pr is calculated as trivalent, with its 4f electrons held in the core, so their moment and levels are left out. Its PAW file is pslibrary's, regenerated with an added f projector that was set by agreement with VASP."], "values": {"filled_shells": {"Pr 5d": {"electrons_per_atom": 2.5, "centre_eV": -2.62, "lower_mark_eV": -6.3, "upper_mark_eV": -0.6}, "Ru 4d": {"electrons_per_atom": 7.7, "centre_eV": -2.66, "lower_mark_eV": -5.0, "upper_mark_eV": -1.0}, "Al 3p": {"electrons_per_atom": 2.1, "centre_eV": -3.89, "lower_mark_eV": -8.1, "upper_mark_eV": -0.9}}, "states_at_the_fermi_level_per_eV_per_atom": 0.22, "mean_states_per_eV_per_atom_in_ranges_from_the_fermi_level": {"−1.5 to 0 eV": 0.44, "−0.3 to 0 eV": 0.33, "0 to 0.3 eV": 0.21, "0 to 1.5 eV": 0.29}, "shares_at_the_fermi_level_percent": {"Al 3p": 50, "Ru 4d": 18, "Pr 5d": 13, "the rest": 19}, "states_at_the_fermi_level_per_eV_per_atom_of_its_element": {"Pr 5d": 0.38, "Ru 4d": 0.26, "Al 3p": 0.14}}, "structure": {"cell": {"a": 9.085, "b": 10.265, "c": 9.149}, "sites": [["Pr", "4c", 0, 0.1231, 0.25], ["Ru", "8d", 0.25, 0.25, 0], ["Al", "8e", 0.2287, 0, 0], ["Al", "8f", 0, 0.1624, 0.6014], ["Al", "8f", 0, 0.3779, 0.0515], ["Al", "8g", 0.1484, 0.6304, 0.25], ["Al", "8g", 0.2274, 0.3645, 0.25]], "relaxed_in": "r²SCAN", "starting_structure": "a calculated one from the Materials Project"}, "ground_state": {"method": "r²SCAN", "program": "our DFT code", "energy_above_hull_meV_per_atom": 0, "magnetic_order_without_4f_moments": "none"}, "notes_on_the_results": {"notes": ["Within 1.5 eV of the Fermi level the density of states, per eV and atom and averaged over about 0.1 eV, is highest (0.62) at −1.30 eV. Within 1.5 eV of the Fermi level it is lowest (0.18) at +0.40 eV."]}, "run_times": {"this_property": ["Our DFT code, r²SCAN single point with density of states (26 atoms, 100 k-points, 700-point k-mesh for the density of states): 49 s on 16 vCPUs (AMD EPYC)."]}}